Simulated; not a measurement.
{"formula": "UB2", "space_group": "P6/mmm", "property": "relaxed structure and ground state", "method": {"name": "vdW-DF-cx", "program": "VASP 6.6.1", "in_general": "The crystal is relaxed with density functional theory in VASP, a plane-wave PAW code, using vdW-DF-cx, a nonlocal van der Waals functional, with spin. DFT starts from a learned potential's guess (PET-MAD or PET-OMat) where that lies near the starting structure, and from the starting structure too where the guess goes far. A few collinear magnetic orders are tried wherever a moment survives, and the relaxation keeps the starting symmetry unless such an order lowers it. All this is at 0 K, for perfectly ordered crystals, without zero-point energy, spin–orbit coupling or a Hubbard U. VASP gives the energies, forces and stresses, and our own optimiser moves the atoms and the cell, with the stress corrected for the finite cutoff.", "caveats": ["Spin–orbit coupling, which is left out, splits the 5f bands of uranium, and DFT can miss strong correlation in them, so the real states at the Fermi level may be quite different."]}, "notes": ["Uranium has no stable isotope, so this crystal is radioactive."], "values": {"volume_Å3_per_atom": 10.91, "density_g_per_cm3": 13.17, "formation_energy_eV_per_atom": -0.616, "band_gap_eV": 0.0, "magnetic_order": "none"}, "structure": {"cell": {"a": 3.072, "c": 4.004}, "sites": [["U", "1a", 0, 0, 0], ["B", "2d", "1/3", "2/3", 0.5]], "relaxed_in": "vdW-DF-cx", "starting_structure": "a measured one from the Crystallography Open Database", "before_relaxation": {"space_group": "P6/mmm", "cell": {"a": 3.13, "c": 3.989}, "sites": [["U", "1a", 0, 0, 0], ["B", "2d", "1/3", "2/3", 0.5]]}}, "measured": ["Measured at an unlisted temperature: a = 3.130 Å and c = 3.989 Å (Toth et al., Monatshefte für Chemie - Chemical Monthly, 1961; COD 1510847). The relaxed volume is 3.3% smaller."], "notes_on_the_results": {"notes": ["Relaxed UB₂: space group P6/mmm, 3 atoms in the primitive cell, 10.91 Å³ per atom, 13.17 g/cm³", "Neighbours: U has 12 B at 2.67 Å and 6 U at 3.07 Å. B has 3 B at 1.77 Å and 6 U at 2.67 Å.", "Formation energy: −0.616 eV per atom, from α-U (space group Cmcm) and α-rhombohedral B (space group R-3m).", "Magnetism: no moments. No lower state came from starting with parallel spins.", "Band gap (vdW-DF-cx): none, so it is a metal. The density of states at the Fermi level, averaged over about 0.1 eV, is 0.82 per eV per atom. Spin–orbit coupling, which is left out, splits the 5f bands of uranium, and DFT can miss strong correlation in them, so the real states at the Fermi level may be quite different."]}, "run_times": {"this_calculation": ["VASP, vdW-DF-cx single point, 3 runs (3 atoms, light settings): from 14 s (800 k-points) to 39 s (180 k-points, spin-polarised) on 16 vCPUs, summing to 75 s.", "The learned potential PET-OMat, finite-difference Hessian to precondition DFT's relaxation, 2 runs (3 atoms): 10 to 12 s each on 4 vCPUs (AMD EPYC).", "VASP, vdW-DF-cx relaxation, 2 runs (3 atoms, 3 steps): 37 s (800 k-points) and 71 s (3,757 k-points) on 16 vCPUs (Intel Xeon).", "VASP, vdW-DF-cx single point with band energies (3 atoms, 1,690 k-points, bands at 255 k-points): 23 s on 16 vCPUs (Intel Xeon).", "Together these used 56 vCPU-minutes."]}}